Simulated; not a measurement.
{"formula": "Hf5NiSn3", "space_group": "P6_3/mcm", "property": "surface energy and work function", "of": {"face": "(1 0 -1 1)", "terminations": ["Sn, with Hf at 0.11 Å beneath it as cut", "Hf2Ni, with Sn at 0.65 Å beneath it as cut"]}, "method": {"name": "r²SCAN on a slab", "program": "dft", "known_error": "In our r²SCAN tests, work functions were 0.2 eV too low on average and up to 0.7 (37 faces of 16 crystals), and five elements' mean surface energies within 21% of measurement; compounds' are untested."}, "notes": ["The slab has no spin, so any moment that Ni would take up at the face is left out.", "The surface stress is rough: in our test on one face of a metal, it went from 0.8 to 1.9 N/m with the mesh and the thickness.", "The cut breaks 21.2 Hf–Sn (2.95 to 3.13 Å), 20.0 Hf–Hf (2.89 to 3.60 Å), 3.7 Hf–Ni (2.59 Å), 3.7 Sn–Sn (3.42 Å) and 1.2 Ni–Ni (2.89 Å) bonds per nm², for the two new faces together.", "The slab's two sides differ, so its energy and stress are their means, and any pair of numbers is in the order of the terminations.", "The slab is bare and stoichiometric. A learned potential (PET-OMat) chose its cut and starting positions, from which r²SCAN relaxed it, with its middle held. A reconstruction may have been missed, and no other thickness was tried.", "The values leave out spin–orbit coupling."], "caution": "Some of these results are doubtful; see the notes after them.", "values": {"mean_surface_energy_J_per_m2": 1.67, "work_function_eV": [3.98, 3.7], "mean_tensile_surface_stress_averaged_over_directions_N_per_m": 2.7, "outer_atoms_move_out_from_slab_middle_A": [{"Sn": -0.16}, {"Hf": -0.36, "Ni": -0.02}]}, "structure": {"cell": {"a": 8.541, "c": 5.779}, "sites": [["Hf", "4d", "1/3", "2/3", 0], ["Hf", "6g", 0.252, 0, 0.25], ["Ni", "2b", 0, 0, 0], ["Sn", "6g", 0.6068, 0, 0.25]], "relaxed_in": "r²SCAN", "starting_structure": "a calculated one from the Materials Project", "slab": {"atoms": 54, "thickness_A": 13.7, "surface_cell": {"a": 8.54, "b": 10.31, "gamma": 65.5}}}, "ground_state": {"method": "r²SCAN", "program": "dft", "energy_above_hull_meV_per_atom": 42, "magnetic_order": "none"}, "notes_on_the_results": {"notes": ["Relaxing forms new Ni–Sn bonds of 2.72 Å.", "It moves Ni atoms by up to 1.5 Å, so the values are of a face that has rearranged, and may no longer end as it was cut.", "Another cut of this face, which the learned potential puts about as low or lower, wasn't calculated to the end or failed a check."]}, "run_times": {"this_property": ["The learned potential PET-OMat, first guess at the structure, which DFT may not use (18 atoms): 8 s on 4 vCPUs (Intel Xeon).", "The learned potential PET-OMat, screening and relaxations of candidate slabs, 3 runs (at most 112 atoms): from 52 s (1 face) to 6.8 min (12 faces) on 16 vCPUs (AMD EPYC), summing to 10 min.", "r²SCAN relaxation in a fixed cell (36 atoms, 35 k-points, cell with vacuum, 7 steps): 3.3 min on 4 vCPUs (Intel Xeon 6975P-C).", "r²SCAN relaxation in a fixed cell, 3 runs (cell with vacuum): from 93 s (36 atoms, 25 k-points, 6 steps) to 18 min (54 atoms, 20 k-points, 12 steps) on 16 vCPUs (Intel Xeon), summing to 27 min.", "r²SCAN relaxation in a fixed cell (108 atoms, 12 k-points, cell with vacuum, 10 steps): 30 s on one H100 GPU.", "r²SCAN single point, 3 runs: from 2.3 min (36 atoms, 70 k-points, cell with vacuum) to 4.7 min (36 atoms, 336 k-points) on 4 vCPUs, summing to 11 min.", "r²SCAN single point, 6 runs: from 34 s (18 atoms, 588 k-points) to 11 min (54 atoms, 42 k-points, cell with vacuum) on 16 vCPUs, summing to 21 min.", "r²SCAN single point (108 atoms, 24 k-points, cell with vacuum): 17 s on one H100 GPU.", "Together these used 17 vCPU-hours and 47 s of an H100.", "These runs were for 5 cuts of its faces together."]}}